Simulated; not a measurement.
{"formula": "Mn5Co6As", "space_group": "Immm", "property": "electric field gradients and quadrupole couplings", "method": {"name": "r²SCAN", "program": "dft", "known_error": "In our tests on 74 crystals, none a known magnet or with a U, 83 quadrupole couplings lay typically 10% from the measured ones, but small ones can be far off, and in four salts with nearly degenerate d orbitals Fe's Mössbauer splittings were mostly 1.6 to 3 times too large."}, "notes": ["The gradients are for atoms at rest. Vzz is the tensor's principal value of largest size. A coupling is the size of eQVzz/h, for the isotope's tabulated quadrupole moment Q (Stone, IAEA, INDC(NDS)-0833, 2021). A site's number counts its element's sites in the structure's order.", "The gradients are those of the magnetic state, whose order, uneven filling of the orbitals or slight distortion can give a site a gradient or an asymmetry that the structure's symmetry forbids. Where it makes a site's atoms differ, the largest is given. An NQR line leaves out the hyperfine field of that order, which would split it.", "The remaining notes are on the crystal's structure and ground state.", "r²SCAN puts the magnetic metals Cr, Fe and Co too low in energy beside many of their compounds, so one that has been made can seem unstable, most of all where that element is among its competing phases.", "r²SCAN can give a metal moments that are too large, or that the real one lacks, and can choose the wrong order.", "r²SCAN's large moments on Mn made several metals' volumes over 5% too large in our tests."], "caution": "Some of these results are doubtful; see the notes after them.", "structure": {"cell": {"a": 4.023, "b": 5.7, "c": 12.108}, "sites": [["Mn", "2a", 0, 0, 0], ["Mn", "4i", 0, 0, 0.3302], ["Mn", "4j", 0.5, 0, 0.1664], ["Co", "4h", 0, 0.2471, 0.5], ["Co", "8l", 0, 0.2516, 0.1658], ["As", "2d", 0.5, 0, 0.5]], "relaxed_in": "r²SCAN", "starting_structure": "a guess, made by putting other elements into another crystal's structure, and relaxing or resizing it with learned potentials"}, "values": {"sites": {"Mn1": {"Vzz_1e21_V_per_m2": 4.59, "asymmetry": 0.02, "isotope": "55Mn", "quadrupole_coupling_size_MHz": 36.6, "highest_NQR_line_MHz": 11.0}, "Mn2": {"Vzz_1e21_V_per_m2": -2.29, "asymmetry": 0.12, "isotope": "55Mn", "quadrupole_coupling_size_MHz": 18.2, "highest_NQR_line_MHz": 5.46}, "Mn3": {"Vzz_1e21_V_per_m2": -0.13, "asymmetry": 0.98, "isotope": "55Mn", "quadrupole_coupling_size_MHz": 1.03, "highest_NQR_line_MHz": 0.273}, "Co1": {"Vzz_1e21_V_per_m2": -1.87, "asymmetry": 0.37, "isotope": "59Co", "quadrupole_coupling_size_MHz": 19.0, "highest_NQR_line_MHz": 4.02}, "Co2": {"Vzz_1e21_V_per_m2": 1.71, "asymmetry": 0.19, "isotope": "59Co", "quadrupole_coupling_size_MHz": 17.3, "highest_NQR_line_MHz": 3.7}, "As": {"Vzz_1e21_V_per_m2": -0.57, "asymmetry": 0.18, "Vzz_axis": "along a", "isotope": "75As", "quadrupole_coupling_size_MHz": 4.25, "highest_NQR_line_MHz": 2.14}}}, "ground_state": {"method": "r²SCAN", "program": "dft", "energy_above_hull_meV_per_atom": 41, "magnetic_order": "ferromagnetic"}, "notes_on_the_results": {"notes": ["By Löwdin's projections, As's p orbital along the axis of Vzz holds 1.31 electrons, and the two across it 1.29 each on average. These counts move charge from anions to cations, so they compare only between sites with like neighbours, and to about 0.03 electron. In our tests an imbalance of under 0.2 electron followed the gradient poorly.", "At Mn1, Mn2, Mn3, Co1 and Co2, a coarser mesh of k-points may change the gradient by up to a quarter, or by 0.04 × 10²¹ V/m² where it is small.", "Where the asymmetry is near 1, Vzz's sign and axis say little."]}, "run_times": {"this_property": ["r²SCAN single point with electric field gradients, 2 runs (12 atoms, spin-polarised): 45 s (576 k-points) and 89 s (1,536 k-points) on 16 vCPUs (AMD EPYC).", "r²SCAN single point (12 atoms, 576 k-points, spin-polarised): 51 s on 16 vCPUs (AMD EPYC).", "Together these used 49 vCPU-minutes."]}}